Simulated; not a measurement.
{"formula": "YbMn4Cm3O12", "space_group": "Pm", "property": "electric field gradients and quadrupole couplings", "method": {"name": "r²SCAN+U (U = 1.7 eV on Mn)", "program": "dft", "known_error": "In our tests on 74 crystals, none a known magnet or with a U, 83 quadrupole couplings lay typically 10% from the measured ones, but small ones can be far off, and in four salts with nearly degenerate d orbitals Fe's Mössbauer splittings were mostly 1.6 to 3 times too large."}, "notes": ["The gradients are for atoms at rest. Vzz is the tensor's principal value of largest size. A coupling is the size of eQVzz/h, for the isotope's tabulated quadrupole moment Q (Stone, IAEA, INDC(NDS)-0833, 2021). A site's number counts its element's sites in the structure's order.", "Spin–orbit coupling is left out, which can move the gradients at and beside Yb and Cm. In our tests it moved some heavy elements' by next to nothing, and Bi's in Bi₂Se₃ by over half.", "The gradients are those of the magnetic state, whose order, uneven filling of the orbitals or slight distortion can give a site a gradient or an asymmetry that the structure's symmetry forbids. Where it makes a site's atoms differ, the largest is given. An NQR line leaves out the hyperfine field of that order, which would split it.", "The remaining notes are on the crystal's structure and ground state.", "Nearly all the compounds of Cm from which the hull is built are copies of like elements' compounds, so a missing competing phase is likelier than usual.", "r²SCAN binds trivalent Yb too weakly, by about 0.6 eV for each Yb atom beyond its usual error, and divalent YbCl₂ by 0.4, in our tests against measurement. It also puts Yb's filled 4f levels too high, which narrows the gap of a compound of divalent Yb or closes it.", "r²SCAN+U can choose the wrong magnetic order, or give one to a crystal that really has none."], "caution": "The crystal's structure or ground state is in some doubt; see the notes after the results.", "structure": {"cell": {"a": 5.353, "b": 7.516, "c": 5.816, "beta": 89.93}, "sites": [["Yb", "1a", -0.0082, 0, -0.0253], ["Mn", "2c", 0.0121, 0.2483, 0.5552], ["Mn", "2c", 0.5104, 0.2465, 0.0524], ["Cm", "1a", 0.5275, 0, 0.4782], ["Cm", "1b", 0.0274, 0.5, 0.1268], ["Cm", "1b", 0.494, 0.5, 0.6301], ["O", "1a", 0.1088, 0, 0.5911], ["O", "1a", 0.3968, 0, 0.0814], ["O", "1b", 0.6055, 0.5, 0.0319], ["O", "1b", 0.9144, 0.5, 0.527], ["O", "2c", 0.2203, 0.2972, 0.8701], ["O", "2c", 0.304, 0.297, 0.3728], ["O", "2c", 0.723, 0.1999, 0.7403], ["O", "2c", 0.8062, 0.194, 0.2284]], "relaxed_in": "r²SCAN+U (U = 1.7 eV on Mn)", "starting_structure": "a guess, made by putting other elements into another crystal's structure, with its cell estimated from like compounds, by learned potentials and a fit to DFT's volumes"}, "values": {"sites": {"Yb": {"Vzz_1e21_V_per_m2": null}, "Mn1": {"Vzz_1e21_V_per_m2": -0.93, "asymmetry": 0.2, "Vzz_axis": "at 53° to its shortest bond (to O)", "isotope": "55Mn", "quadrupole_coupling_size_MHz": 7.46, "highest_NQR_line_MHz": 2.22}, "Mn2": {"Vzz_1e21_V_per_m2": -0.85, "asymmetry": 0.37, "Vzz_axis": "at 75° to its shortest bond (to O)", "isotope": "55Mn", "quadrupole_coupling_size_MHz": 6.81, "highest_NQR_line_MHz": 1.99}, "Cm1": {"Vzz_1e21_V_per_m2": null}, "Cm2": {"Vzz_1e21_V_per_m2": null}, "Cm3": {"Vzz_1e21_V_per_m2": null}, "O1": {"Vzz_1e21_V_per_m2": 6.32, "asymmetry": 0.28, "isotope": "17O", "quadrupole_coupling_size_MHz": 3.91, "highest_NQR_line_MHz": 1.15}, "O2": {"Vzz_1e21_V_per_m2": 5.91, "asymmetry": 0.37, "isotope": "17O", "quadrupole_coupling_size_MHz": 3.66, "highest_NQR_line_MHz": 1.07}, "O3": {"Vzz_1e21_V_per_m2": 6.07, "asymmetry": 0.18, "isotope": "17O", "quadrupole_coupling_size_MHz": 3.75, "highest_NQR_line_MHz": 1.12}, "O4": {"Vzz_1e21_V_per_m2": 5.94, "asymmetry": 0.25, "isotope": "17O", "quadrupole_coupling_size_MHz": 3.67, "highest_NQR_line_MHz": 1.09}, "O5": {"Vzz_1e21_V_per_m2": 5.79, "asymmetry": 0.34, "isotope": "17O", "quadrupole_coupling_size_MHz": 3.59, "highest_NQR_line_MHz": 1.05}, "O6": {"Vzz_1e21_V_per_m2": 5.58, "asymmetry": 0.42, "isotope": "17O", "quadrupole_coupling_size_MHz": 3.45, "highest_NQR_line_MHz": 1.0}, "O7": {"Vzz_1e21_V_per_m2": 5.98, "asymmetry": 0.39, "isotope": "17O", "quadrupole_coupling_size_MHz": 3.7, "highest_NQR_line_MHz": 1.08}, "O8": {"Vzz_1e21_V_per_m2": 5.52, "asymmetry": 0.24, "isotope": "17O", "quadrupole_coupling_size_MHz": 3.41, "highest_NQR_line_MHz": 1.01}}}, "ground_state": {"method": "r²SCAN+U", "program": "dft", "energy_above_hull_meV_per_atom": 11, "magnetic_order": "ferrimagnetic", "kind_of_order_is_decided_in_this_method": false}, "notes_on_the_results": {"notes": ["In 10²¹ V/m², Vzz comes out as −10.6 (asymmetry 0.50) at Yb, −23.2 (asymmetry 0.27) at Cm1, −25.7 (asymmetry 0.49) at Cm2 and −22.4 (asymmetry 0.35) at Cm3. That isn't given as a value, since the f shell may be partly filled, and this calculation can't be relied on for which of its orbitals are filled.", "By Löwdin's projections, Mn1's d orbitals hold 5.06 electrons, and dxy + dx²−y² − (dxz + dyz)/2 − dz² is −0.05, with z along the axis of Vzz; Mn2's d orbitals hold 5.05 electrons, and dxy + dx²−y² − (dxz + dyz)/2 − dz² is −0.23, with z along the axis of Vzz. These counts move charge from anions to cations, so they compare only between sites with like neighbours, and to about 0.03 electron. A positive imbalance makes Vzz more positive, but uneven p orbitals, which aren't counted, often outweigh it.", "At O1, O2, O3, O4, O5, O6, O7 and O8, a coarser mesh of k-points may change the gradient by up to a quarter, or by 0.04 × 10²¹ V/m² where it is small.", "The remaining notes are on the crystal's structure and ground state.", "The electrons with a U may settle in several states, and this is the lowest that a search found in this cell.", "The crystal comes out as a metal with its U, which suits insulators: a U favours moments, and an order of charges or orbitals that would open a gap can be missed.", "A further run with spin–orbit coupling ended with markedly other moments than the ground state's, which may or may not be the coupling's doing."]}, "run_times": {"this_property": ["r²SCAN+U single point with electric field gradients, 2 runs (20 atoms, spin-polarised): 11 min (392 k-points) and 26 min (768 k-points) on 16 vCPUs (Intel Xeon).", "r²SCAN+U single point (20 atoms, 392 k-points, spin-polarised): 9.5 min on 16 vCPUs (Intel Xeon).", "Together these used 12 vCPU-hours."]}}